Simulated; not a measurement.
{"formula": "Cs2Sc2PaTe6", "space_group": "C2/m", "property": "relaxed structure and formation energy", "method": {"name": "r²SCAN+rVV10", "program": "dft", "known_error": "On compounds of Pa to Cm in our tests, with or without rVV10, it missed over 50 measured formation enthalpies by 0.07 to 0.08 eV per atom and 147 volumes by 2.2% on average. Its competing phases and elements may have used any of our builds. Put on one zero, their energies agreed within 0.13 meV per atom in nine of ten, but about one magnetic run in fifty ended in another state."}, "notes": ["A learned potential took the relaxation's first steps, and DFT finished it. No distortion of lower symmetry was looked for, except any that an order of spins or orbitals brings, so the crystal may be unstable against one.", "The values with spin–orbit coupling rest on a further run, with no atom moved and the spins started along c. All the others leave it out. With Pa to Cm we haven't tested the coupling's effect on the formation energy against measurement, and it can differ much between functionals and between programs.", "The hull is built from a list of measured and predicted phases of these elements, in the same method. Most of those were relaxed by a learned potential and then loosely by DFT, which in a few left the potential's cell as it was.", "In our tests the cohesive energies of 22 transition metals missed by 0.4 eV per atom on average, and a compound carries its elements' errors in proportion.", "In our tests the cohesive energies of Th to Cm missed by up to 1 eV per atom.", "A label such as Te1 counts that element's sites, in the structure's order.", "The formation energy is relative to bcc Cs, hcp Sc (ferromagnetic in r²SCAN+rVV10, unlike the real metal; the moments lower that metal by about 40 meV per Sc atom), tetragonal Pa and trigonal Te.", "Our list of phases has no other structure of this formula, so none was compared.", "Few compounds of Pa have been made, so a missing competing phase is likelier than usual.", "A partly filled 5f shell has several states in r²SCAN, and a calculation can end in one that is up to 0.1 eV per atom above the lowest, with another gap and another ranking of the magnetic orders.", "The moments on protactinium are the spins alone, without the orbital moment, which opposes the spin and is usually as large or larger. The real moments on protactinium, and their order, may be quite different, or they may vanish.", "Protactinium has no stable isotope, so this crystal is radioactive.", "With moments on an open 5f shell, the gap in r²SCAN+rVV10 was typically one to two thirds of HSE06's in our tests, both without spin–orbit coupling, which may narrow them.", "With spin–orbit coupling a gap in r²SCAN+rVV10 is usually too narrow, so it needn't be nearer the real one than the gap without.", "r²SCAN+rVV10 can choose the wrong magnetic order, or give one to a crystal that really has none."], "caution": "Some of these results are doubtful; see the notes after them.", "values": {"formation_energy_eV_per_atom": -1.377, "energy_above_hull_meV_per_atom": 7, "cohesive_energy_eV_per_atom": 4.27, "band_gap_eV": 0.55, "gap_is_direct": false, "least_direct_gap_eV": 0.56, "density_g_per_cm3": 5.17, "volume_Å3_per_atom": 39.51, "magnetic_order": "ferromagnetic", "kind_of_order_is_decided_in_this_method": false, "net_moment_μB_per_formula_unit": 1.0, "formation_energy_with_spin_orbit_eV_per_atom": -1.371, "band_gap_with_spin_orbit_eV": 0.38, "dimensions_of_bonding": 3, "is_polar": false, "nearest_neighbours_Å": {"Sc–Te": 2.95, "Pa–Te": 3.07, "Cs–Te": 3.76}, "neighbours": {"Cs": "6 Te (2 at 3.76, 2 at 3.79 and 2 at 3.80 Å)", "Sc": "6 Te (2 at 2.95, 2 at 2.96 and 2 at 2.97 Å) [ScTe₆ octahedron]", "Pa": "6 Te (4 at 3.07 and 2 at 3.09 Å) [PaTe₆ octahedron, angles 87 to 93°]", "Te1": "2 Sc at 2.96 Å, 1 Pa at 3.09 Å and 2 Cs at 3.80 Å", "Te2": "2 Sc at 2.95 and 2.97 Å, 1 Pa at 3.07 Å and 2 Cs at 3.76 and 3.79 Å"}, "lowest_mixture_of_other_formulas": [{"formula": "CsSc5Te8", "space_group": "C2/m", "share_of_atoms": 0.509, "formation_energy_eV_per_atom": -1.49, "structure_is_by_analogy": true}, {"formula": "Cs2PaTe3", "space_group": "P2_1/c", "share_of_atoms": 0.327, "formation_energy_eV_per_atom": -1.298, "structure_is_by_analogy": true}, {"formula": "Cs2Pa2Te5", "space_group": "Cmce", "share_of_atoms": 0.164, "formation_energy_eV_per_atom": -1.224, "structure_is_from": "Alexandria"}], "energy_above_that_mixture_meV_per_atom": 7}, "structure": {"cell": {"a": 7.429, "b": 12.929, "c": 9.363, "beta": 104.87}, "sites": [["Cs", "4g", 0, 0.1626, 0], ["Sc", "4h", 0, 0.3326, 0.5], ["Pa", "2c", 0, 0, 0.5], ["Te", "4i", 0.2892, 0, 0.3142], ["Te", "8j", 0.2343, 0.172, 0.6857]], "relaxed_in": "r²SCAN+rVV10", "before_relaxation": {"source": "a calculated one from the Alexandria database", "space_group": "C2/m", "cell": {"a": 7.456, "b": 12.968, "c": 9.5, "beta": 104.9}, "sites": [["Cs", "4g", 0, 0.1638, 0], ["Sc", "4h", 0, 0.3325, 0.5], ["Pa", "2c", 0, 0, 0.5], ["Te", "4i", 0.2858, 0, 0.3164], ["Te", "8j", 0.2327, 0.1706, 0.6839]]}}, "notes_on_the_results": {"notes": ["Through its 6 Te, Sc shares edges with 3 Sc and 3 Pa. Through its 6 Te, Pa shares edges with 6 Sc. That count leaves out Cs.", "The relaxed crystal is itself among the listed phases, one from Alexandria.", "The magnetic order is undecided, since the lowest states are too close to rank with confidence.", "The band gap is indirect, from Γ to the zone-boundary point k = (0.5, 0.5, −0.5). Both edges of the gap belong to the majority spin. The least direct gap within one spin lies at the zone-boundary point k = (0.5, 0.5, −0.5). Here k is in the reciprocal axes of the conventional cell.", "Spin–orbit coupling changes the gap by at most a third, and on average narrows the direct gaps by under a third of the least one, so the bands are taken not to be inverted by it."]}, "run_times": {"relaxation_and_ground_state": ["The learned potential PET-MAD, first guess at the structure, which DFT may not use (11 atoms): 13 s on 4 vCPUs (Intel Xeon).", "r²SCAN+rVV10 single point, 5 runs (11 atoms): from 11 s (30 k-points, light settings) to 33 s (36 k-points, spin-polarised, light settings) on 4 vCPUs (Intel Xeon), summing to 2.2 min.", "r²SCAN+rVV10 single point, 10 runs (spin-polarised): from 17 s (11 atoms, 40 k-points, light settings) to 72 s (44 atoms, 10 k-points, light settings) on 16 vCPUs, summing to 5.5 min.", "r²SCAN+rVV10 relaxation, 4 runs (spin-polarised): from 24 s (11 atoms, 80 k-points, 2 steps) to 3.6 min (44 atoms, 20 k-points, 4 steps) on 16 vCPUs (Intel Xeon), summing to 6.0 min.", "r²SCAN+rVV10 relaxation (44 atoms, 24 k-points, spin-polarised, 2 steps): 65 min on 32 vCPUs (Intel Xeon).", "r²SCAN+rVV10 single point with band energies, 3 runs (11 atoms, spin-polarised): from 44 s (30 k-points, bands at 12 k-points) to 69 s (80 k-points, bands at 118 k-points) on 16 vCPUs (Intel Xeon), summing to 2.9 min.", "r²SCAN+rVV10+SOC single point with band energies, 2 runs (11 atoms, 30 k-points): 48 s (bands at 12 k-points) and 64 s (with a search for the band edges over many further k-points) on 16 vCPUs (Intel Xeon).", "Together these used 39 vCPU-hours."]}}